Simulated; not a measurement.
{"formula": "As2Te3", "space_group": "C2/m", "property": "a dopant's or impurity's charge states, levels and formation energy", "of": {"defect": "Na on As's site", "site": ["As", "4i", 0.1175, 0, 0.4386]}, "series": ["Guests on As's site in As2Te3 (C2/m)", "Na on As's site in different crystals"], "results": {"r²SCAN+rVV10": {"method": {"name": "r²SCAN+rVV10 supercell at one k-point, searched from several starting structures in PBEsol, corrected for its size, and set against HSE06's band edges, with the energies of the states that are stable or nearly so from a larger supercell of 100 atoms at four k-points", "program": "VASP 6.6.1 for the supercells and the alignment of the band edges, and our DFT code for the host's permittivities, gap in HSE06 and competing phases, with our own scripts for the search, the relaxations and the size correction", "known_error": "As it's run here, against 16 measured levels of s and p elements on a site (12 in Si or Ge), this method was 0.09 eV off on average, or 7% of the gap (34% at worst), where guessing mid-gap is 31% off. That passed our mark. It gave no value for 2 more. For impurities of all sorts it missed our pass mark in Ge, since it lacked over a fifth of the levels and it often mistook the change from one guest to another: 29 levels were 24% of the gap off on average, and mostly too high. The tests of the method as it's run here weren't blind: the calculation, and our rules for which values count, were refined after results on those cases had been seen, though nothing was fitted to them. Formation energies were checked only for 8 interstitial 3d metals in Si, and were 0.43 eV (16%) from measured ones on average, and mostly too low.", "formation_energies": "They are VASP's, all raised by 0.03 eV, which is our DFT code's difference from it on single points at a charge of −2, each with its own elements. That is because VASP's PAW files here are lighter."}, "values": {"host_band_gap_in_HSE06_eV": 0.76, "stable_charges": [0, -2], "further_charges_may_be_stable": true, "transition_levels": [{"charges": "0/-2", "above_valence_band_eV": 0.21, "below_conduction_band_eV": 0.55}], "formation_energy_with_fermi_level_at_valence_band_top_eV": {"+1": 1.12, "0": 1.03, "-2": 1.45}, "formation_energy_with_fermi_level_in_mid_gap_eV": 0.69, "growth_for_these_energies": {"favours_the_defect": "most", "chemical_potentials_from_elements_at_0_K_eV": {"Na": -1.83, "As": 0.0}, "in_equilibrium_with": ["elemental As", "solid NaTe₃ from the Materials Project"]}}, "bader_charges": {"method": "Bader's partition of r²SCAN+rVV10's density in our DFT code, on VASP's structures and spins, in units of e. They are usually much smaller than formal charges.", "by_the_cell's_charge": {"0": {"guest": 0.84, "atom_that_it_replaces": 0.07, "nearest_neighbours": [{"element": "As", "count": 1, "mean_charge": 0.03, "in_the_perfect_crystal": 0.07}, {"element": "Te", "count": 6, "mean_charge": -0.23, "in_the_perfect_crystal": -0.07}]}, "−2": {"guest": 0.83, "atom_that_it_replaces": 0.07, "nearest_neighbours": [{"element": "As", "count": 1, "mean_charge": 0.0, "in_the_perfect_crystal": 0.07}, {"element": "Te", "count": 7, "mean_charge": -0.26, "in_the_perfect_crystal": -0.07}]}}}, "second_code": {"method": "Our DFT code repeated the stable states in r²SCAN+rVV10 as single points on VASP's structures and spins, with its own PAW files and its own energies of the elements. It then searched each for a lower electronic state, with the spin free and the atoms held. The structures, the band edges, any change in a larger supercell and any hydrogen-like estimate are taken from the first calculation, so those aren't checked.", "levels_above_valence_band": {"(0/−2)": {"VASP_eV": 0.21, "dft_eV": 0.21, "difference_as_percent_of_the_gap": 0.3}}, "formation_energy_from_the_elements_in_mid_gap": {"VASP_eV": -1.18, "dft_eV": -1.14, "difference_as_percent": 2.8}, "search_by_charge": {"0": "It found no state more than 0.05 eV lower.", "−2": "It found no state more than 0.05 eV lower."}}}, "HSE06": {"method": {"name": "HSE06 supercell at one k-point, with the atoms relaxed from where r²SCAN+rVV10 left them after a search in PBEsol, and corrected for its size, with r²SCAN+rVV10's changes of energy in a larger supercell of 100 atoms at four k-points", "program": "Our DFT code, after the semilocal runs in VASP 6.6.1, with our own scripts for the search, the relaxations and the size correction", "known_error": "As it's run here, against 18 measured levels of s and p elements on a site (13 in Si or Ge), this method was 0.08 eV off on average, or 9% of the gap (36% at worst), and mostly too high, where guessing mid-gap is 32% off. That passed our mark. For impurities of all sorts it missed our pass mark in Ge, since it lacked over a fifth of the levels and it often mistook the change from one guest to another: 30 levels were 24% of the gap off on average, and mostly too high. The tests of the method as it's run here weren't blind: the calculation, and our rules for which values count, were refined after results on those cases had been seen, though nothing was fitted to them."}, "values": {"host_band_gap_eV": 0.73, "stable_charges": [0, -2], "further_charges_may_be_stable": true, "transition_levels": [{"charges": "0/-2", "above_valence_band_eV": 0.2, "below_conduction_band_eV": 0.53}]}}, "DD-RSH-CAM": {"method": {"name": "DD-RSH-CAM supercell at one k-point, with the atoms relaxed from where r²SCAN+rVV10 left them after a search in PBEsol, and corrected for its size, with r²SCAN+rVV10's changes of energy in a larger supercell of 100 atoms at four k-points", "program": "Our DFT code, after the semilocal runs in VASP 6.6.1, with our own scripts for the search, the relaxations and the size correction", "known_error": "As it's run here, against 16 measured levels of s and p elements on a site (13 in Si or Ge), this method was 0.10 eV off on average, or 10% of the gap (42% at worst), and mostly too high, where guessing mid-gap is 31% off. That passed our mark. It gave no value for 2 more. For impurities of all sorts it missed our pass mark in Ge, since it lacked over a fifth of the levels and it often mistook the change from one guest to another: 30 levels were 23% of the gap off on average, and mostly too high. The tests of the method as it's run here weren't blind: the calculation, and our rules for which values count, were refined after results on those cases had been seen, though nothing was fitted to them."}, "values": {"host_band_gap_eV": 0.6, "stable_charges": [0, -2], "further_charges_may_be_stable": true, "transition_levels": [{"charges": "0/-2", "above_valence_band_eV": 0.16, "below_conduction_band_eV": 0.45}]}}}, "formation_energy_from_the_elements_in_mid_gap": {"about": "The guest comes from its element at 0 K, and any atom that it replaces returns to its own, so no compound limits their chemical potentials. The Fermi level is in the middle of HSE06's gap, and each method has its own lowest charge there. The elements have r²SCAN's structures and magnetic orders in each method, but for weak moments and moves worth under 0.05 eV, and any change that r²SCAN found in a larger supercell is added in each. Unless it's noted otherwise, the r²SCAN and rev-vdW-DF2 values are VASP's, shifted by our DFT code's difference from it on single points in r²SCAN. The HSE06 value comes from the same code and supercells as its levels, with no dispersion forces. The rev-vdW-DF2 value comes from single points in VASP on r²SCAN's structures and spins, at each charge within 0.5 eV of the lowest in r²SCAN. HSE06's and rev-vdW-DF2's formation energies haven't been checked against measurements.", "r²SCAN+rVV10": {"program": "VASP, shifted towards our DFT code", "charge": -2, "energy_eV": -1.14}, "HSE06": {"program": "our DFT code", "charge": -2, "energy_eV": -1.1, "by_charge_with_fermi_level_at_valence_band_top_eV": {"0": -0.76, "−2": -0.36}}, "rev-vdW-DF2": {"program": "VASP, shifted towards our DFT code", "charge": -2, "energy_eV": -0.75}, "agreement": {"on_the_sign": "they agree", "spread_eV": 0.39, "spread_as_percent_of_the_mean_size": 39}}, "explaining_quantities": {"about": "These are for the first supercell, and the charges that came out stable, except those whose energy is only an estimate. Each functional relaxes from the last one's structure, and stops once it's predicted to gain under 8 meV more (16 in r²SCAN, after its first step), so distances may be a few hundredths of an Å off its own minimum, or still the last one's. One k-point can split bonds that should be equal, by as much as 6% for a soft centre in a narrow gap, and so a splitting of that size doesn't show a real distortion. A guest's move off its site may be false too. Orbitals are Kohn–Sham ones at the supercell's one k-point, which misses the band edges, and count from that functional's own valence-band top with no correction for the cell's charge, so they aren't transition levels. The nearest atoms needn't all be bonded.", "host_band_edges_on_r²SCAN+rVV10's_structure_with_the_mean_potentials_aligned": {"r²SCAN+rVV10": {"valence_band_top_eV": 0.0, "conduction_band_bottom_eV": 0.52}, "HSE06": {"valence_band_top_eV": -0.15, "conduction_band_bottom_eV": 0.61}}, "host_static_permittivity_in_r²SCAN_principal_values": [21.2, 119.8, 139.8], "r²SCAN+rVV10": {"moments_and_shares": "within VASP's atomic spheres", "nearest_atoms_of_the_replaced_atom_Å": {"Te": [2.61, 2.69, 2.69]}, "by_charge": {"0": {"nearest_atoms_Å": {"Te": [3.13, 3.72, 3.74], "As": [3.38]}, "guest_off_its_site_Å": 0.68, "largest_move_of_a_host_atom_Å": 1.42, "the_cell's_moment_μB": 0, "highest_filled_orbital": {"eV": -0.07, "percent_on_the_guest": 0}, "lowest_empty_orbital": {"eV": 0.79, "percent_on_the_guest": 0}}, "-2": {"nearest_atoms_Å": {"Te": [3.22, 3.22, 3.54, 3.54]}, "guest_off_its_site_Å": 0.81, "largest_move_of_a_host_atom_Å": 0.27, "the_cell's_moment_μB": 0, "highest_filled_orbital": {"percent_on_the_guest": 0}, "lowest_empty_orbital": {"eV": 0.67, "percent_on_the_guest": 0}}}}, "HSE06": {"moments_and_shares": "Hirshfeld's and Voronoi's, in our DFT code", "nearest_atoms_of_the_replaced_atom_Å": {"Te": [2.59, 2.68, 2.68]}, "by_charge": {"0": {"nearest_atoms_Å": {"Te": [3.19, 3.19, 3.75, 3.76], "As": [3.39]}, "guest_off_its_site_Å": 0.66, "largest_move_of_a_host_atom_Å": 1.45, "the_cell's_moment_μB": 0, "highest_filled_orbital": {"eV": -0.1, "percent_on_the_guest": 1}, "lowest_empty_orbital": {"eV": 1.09, "percent_on_the_guest": 0}}, "-2": {"nearest_atoms_Å": {"Te": [3.24, 3.24, 3.57, 3.57], "As": [3.2]}, "guest_off_its_site_Å": 0.8, "largest_move_of_a_host_atom_Å": 0.3, "the_cell's_moment_μB": 0, "highest_filled_orbital": {"eV": -0.14, "percent_on_the_guest": 1}, "lowest_empty_orbital": {"eV": 0.96, "percent_on_the_guest": 0}}}}, "DD-RSH-CAM": {"moments_and_shares": "Hirshfeld's and Voronoi's, in our DFT code", "nearest_atoms_of_the_replaced_atom_Å": {"Te": [2.6, 2.69, 2.69]}, "by_charge": {"0": {"nearest_atoms_Å": {"Te": [3.19, 3.19, 3.74, 3.75], "As": [3.39]}, "guest_off_its_site_Å": 0.66, "largest_move_of_a_host_atom_Å": 1.44, "the_cell's_moment_μB": 0, "highest_filled_orbital": {"eV": -0.08, "percent_on_the_guest": 1}, "lowest_empty_orbital": {"eV": 0.93, "percent_on_the_guest": 0}}, "-2": {"nearest_atoms_Å": {"Te": [3.24, 3.24, 3.55, 3.55], "As": [3.18]}, "guest_off_its_site_Å": 0.8, "largest_move_of_a_host_atom_Å": 0.28, "the_cell's_moment_μB": 0, "highest_filled_orbital": {"eV": -0.12, "percent_on_the_guest": 1}, "lowest_empty_orbital": {"eV": 0.82, "percent_on_the_guest": 0}}}}}, "structure": {"host": {"relaxed_in": "r²SCAN+rVV10", "relaxed_by": "our DFT code", "cell": {"a": 14.613, "b": 4.022, "c": 9.989, "beta": 94.73}, "sites": [["As", "4i", 0.1175, 0, 0.4386], ["As", "4i", 0.2951, 0, 0.8586], ["Te", "4i", 0.1283, 0, 0.9679], ["Te", "4i", 0.2785, 0, 0.3361], ["Te", "4i", 0.4653, 0, 0.7121]], "starting_structure": "a measured one from the Crystallography Open Database"}, "defect_in_r²SCAN+rVV10": {"supercell_vectors_Å": [[-0.856, 0.0, 9.952], [7.307, -10.054, 0.024], [7.307, 10.054, 0.024]], "the_16_nearest_atoms_from_the_guest_by_charge_Å": {"0": [["Te", 1.81, -1.97, 1.61], ["Te", -1.05, -2.02, -2.15], ["Te", -1.04, 2.05, -2.13], ["Te", 1.81, 2.0, 1.6], ["As", -3.28, 0.02, 0.82], ["Te", -2.17, -1.97, 2.29], ["Te", -2.17, 2.01, 2.29], ["As", -0.09, -3.97, -0.68], ["As", -0.08, 4.0, -0.68], ["Te", 3.95, 0.03, -1.5], ["As", 1.53, -2.05, -3.51], ["As", 1.53, 2.08, -3.51], ["As", 2.48, 0.01, 3.73], ["Te", -0.1, 0.01, 4.63], ["As", 4.32, -1.91, 0.88], ["As", 4.32, 1.93, 0.87]], "-2": [["Te", 2.65, 0.0, -1.57], ["As", -3.04, 0.0, 0.8], ["Te", -0.81, -2.08, -2.22], ["Te", -0.81, 2.08, -2.22], ["Te", 1.9, -2.04, 1.6], ["Te", 1.9, 2.04, 1.6], ["Te", -1.87, -1.99, 2.25], ["Te", -1.87, 1.99, 2.25], ["As", 0.13, 4.06, -0.81], ["As", 0.12, -4.06, -0.81], ["As", 1.87, -1.89, -3.34], ["As", 1.87, 1.88, -3.34], ["As", 2.62, 0.0, 3.68], ["Te", 0.09, 0.0, 4.69], ["As", 4.39, -2.0, 0.78], ["As", 4.39, 2.0, 0.78]]}}}, "notes": {"on all the methods": ["Charges from +1 to −2 were calculated, in a supercell of 50 atoms whose images lie 10.0 Å apart. There, at one mean-value k-point, away from Γ, VASP relaxed 81 defect structures with PBEsol, and then, with r²SCAN+rVV10, the best at each charge that the defect held. A relaxation stops, often at its first step in the second functional, once it is predicted to gain under 4 meV more in the first or 8 meV in the second (16 after its first step), and that gain is counted. One that runs out of steps may have up to 50 meV left. The size correction (after Kumagai and Oba) uses a static permittivity of 21 to 140 by axis. Of the structures in PBEsol, 28 began from random distortions on the reported site, at charges of +1, 0 and −2, and ten of these came to no usable end. Where PBEsol left other forms near the best there, the lowest few were relaxed in r²SCAN+rVV10 too. Last, two in PBEsol began from the best structure of a nearby charge. That stage found no clearly lower state that is counted. Since the first supercell's size can decide between close structures, seven more of them, at charges of +1, 0 and −2, were relaxed in r²SCAN+rVV10 in a larger one too. No clearly lower state came of that. Each of two sites of As had its own search through the charges. The numbers here are for the site As1, on which the defect costs least in r²SCAN+rVV10, to within 0.05 eV, at a charge of 0.", "The levels on the other site are only for information, and are from r²SCAN+rVV10's energies in the first supercell, counted from HSE06's valence-band top. On As2 it costs 0.17 eV more in mid-gap, and has (0/−2) at 0.10 eV, though that isn't settled. On As2 the levels aren't settled, since at a charge of 0 a rearrangement reached the far half of the cell. Started from the same rearrangement, the perfect supercell gains nothing that matters in PBEsol, so the rearrangement is the defect's own, and reaches too far for this cell. So a lower state on another site may have been missed.", "This Na has no valence electron left to give once the defect's charge is −2, so at 0 the further holes are on the host's atoms.", "At a charge of +1 the larger supercell changed the energy by far more than is usual, so the two cells may have relaxed to different structures, and the energies and levels there are less sure.", "Only the nearest neighbours are listed, so longer bonds may be left out.", "An element's sites are numbered in the order in which the structure lists them.", "Every value leaves out spin–orbit coupling, which in r²SCAN+rVV10 narrows the host's gap by 0.14 eV (26%).", "The host was relaxed with its symmetry kept. On a coarser k-mesh that both codes took, VASP's gap with the supercell's PAW files differs from our DFT code's in HSE06 by −0.042 eV (−5.5%), and in DD-RSH-CAM by −0.019 eV (−3.1%). The conduction-band bottom is set by our DFT code's gap, so depths below it from VASP's cells would change by as much against VASP's own.", "DD-RSH-CAM's share of exact exchange comes from the electronic permittivity in r²SCAN, and wasn't made self-consistent. Fitted to the screening in the random-phase approximation on r²SCAN's bands, its inverse range is 1.20 Å⁻¹.", "The search can still miss a lower structure. In 91 settled defects of a random sample, twelve further random starting structures at each charge that they held lowered the least energy at some Fermi level by over 0.1 eV in 11, in r²SCAN's first supercell. The median of those falls was 0.4 eV (17% of the gap), and the largest 1.9 eV. Counting unstable charges too, 27 of 424 states fell by over 0.1 eV. This record's values include no such further random structures.", "To scale any error here, 0.1 eV is 13% of this crystal's gap in HSE06. The tests and other runs of ours that the methods' notes cite mostly used earlier builds of the programs."], "on r²SCAN+rVV10": ["Aligned by the mean electrostatic potential, HSE06's valence-band top lies 0.15 eV below r²SCAN+rVV10's, and its conduction-band bottom 0.09 eV above r²SCAN+rVV10's, whose gap is 0.52 eV with the supercell's settings. Unless it is said below, a deep level stays put while those edges move, so its depth changes by that edge's shift.", "With r²SCAN+rVV10, VASP also relaxed the states that are stable or nearly so in a larger supercell, of 100 atoms whose images lie 14.6 Å apart, and corrected them likewise. That changed their energies by +0.51 eV at +1, +0.45 eV at 0 and +0.22 eV at −2. In that cell they and the perfect crystal were last relaxed with four k-points in place of one, which by itself changed their energies by up to 0.05 eV, except that a state with a trapped or a widely spread carrier kept one, and takes that change from a state without it. The results include those changes, while the structures are the first cell's. Any other charge takes the change of the nearest one that was repeated. Counting from the valence-band top, the first cell alone gave (0/−2) at 0.32 eV. A still larger cell might move (0/−2) and the formation energy by up to as much again, either way.", "The level (0/−2) takes more than one electron at once (negative U), and there the charge −1 lies 0.20 eV higher by a hydrogen-like estimate. No positive state was found to be stable in the gap (though the crossing (+1/0) lies only 0.09 eV inside the valence band).", "At a charge of +1 and 0 at least one starting structure didn't settle, or moved atoms too far out for this cell, and is left out. The search stops at a charge of +1, though the defect may have more electrons to lose. So a level may be missing, and the formation energy too high where the Fermi level is low. Runs beyond it were made, but some didn't settle or moved atoms too far out for this cell.", "With the Fermi level less than 0.04 eV below the conduction-band bottom its energy is below zero, so it would form until it had pushed the Fermi level back.", "At a charge of +1, where it isn't stable, the last carriers may be the band's own, which only so small a cell holds near the defect.", "The chemical potentials rest on energies at 0 K in r²SCAN+rVV10, by our DFT code, of the elements, the host and any competing phases, each relaxed within its symmetry and searched for lower magnetic states in small cells. Those phases were picked from lists of known and predicted crystals by earlier calculations and learned potentials' estimates, so one may have been missed. Unmeasured cells that seem to be only the host with a little of the guest weren't counted."], "on HSE06": ["Our DFT code then relaxed the perfect cell and three of the defect's structures in HSE06, on the same lattice but without dispersion forces. The perfect cell's atoms moved by up to 0.03 Å, which gained 0.08 eV, and the defect's structures were given the same moves beforehand. The valence-band top and the gap of 0.73 eV are HSE06's by our DFT code for the crystal's own cell, whose atoms were relaxed likewise, but on a k-mesh and with its symmetry kept. That narrowed the gap by 0.03 eV.", "At each structure's end our DFT code searched for a lower electronic state, with the net spin free. The atoms were held in that search, so it can miss a state that is lower only once they have moved. For the states that count it found none more than 0.03 eV lower.", "With r²SCAN+rVV10, VASP also relaxed the states that are stable or nearly so in a larger supercell, of 100 atoms whose images lie 14.6 Å apart, and corrected them likewise. That changed their energies by +0.51 eV at +1, +0.45 eV at 0 and +0.22 eV at −2. In that cell they and the perfect crystal were last relaxed with four k-points in place of one, which by itself changed their energies by up to 0.05 eV, except that a state with a trapped or a widely spread carrier kept one, and takes that change from a state without it. HSE06 wasn't run in that cell, and its energies at those charges are given the same changes. A still larger cell might move a level by up to as much again, either way. Any other charge takes the change of the nearest one that was repeated.", "As the Fermi level rises through the gap, the defect's charge goes from 0 to −2. (0/−2) lies 0.20 eV above the valence-band top and 0.53 eV below the conduction-band bottom. It takes more than one electron at once (negative U), and there the charge −1 lies 0.19 eV higher by a hydrogen-like estimate. No positive state was found to be stable in the gap (though the crossing (+1/0) lies only 0.04 eV inside the valence band).", "Counting from the valence-band top, the study from r²SCAN+rVV10's energies, in HSE06's gap of 0.76 eV on r²SCAN's structure, has (0/−2) at 0.21 eV.", "The defect's own relaxation in HSE06 gained 0.05 eV at +1, 0.04 eV at 0 and 0.04 eV at −2.", "At a charge of +1 and 0 at least one starting structure didn't settle, or moved atoms too far out for this cell, and is left out. The search stops at a charge of +1, though the defect may have more electrons to lose. So a level may be missing where the Fermi level is low. Runs beyond it were made, but some didn't settle or moved atoms too far out for this cell."], "on DD-RSH-CAM": ["Our DFT code then relaxed the perfect cell and three of the defect's structures in DD-RSH-CAM, on the same lattice but without dispersion forces. The perfect cell's atoms moved by up to 0.02 Å, which gained 0.02 eV, and the defect's structures were given the same moves beforehand. The valence-band top and the gap of 0.60 eV are DD-RSH-CAM's by our DFT code for the crystal's own cell, whose atoms were relaxed likewise, but on a k-mesh and with its symmetry kept. That hardly changed the gap. DD-RSH-CAM's share of exact exchange falls from 100% at short range to 3% at long range, which is the inverse of the crystal's electronic permittivity, and is half way between at 0.4 Å.", "At each structure's end our DFT code searched for a lower electronic state, with the net spin free. The atoms were held in that search, so it can miss a state that is lower only once they have moved. For the states that count it found none more than 0.03 eV lower.", "With r²SCAN+rVV10, VASP also relaxed the states that are stable or nearly so in a larger supercell, of 100 atoms whose images lie 14.6 Å apart, and corrected them likewise. That changed their energies by +0.51 eV at +1, +0.45 eV at 0 and +0.22 eV at −2. In that cell they and the perfect crystal were last relaxed with four k-points in place of one, which by itself changed their energies by up to 0.05 eV, except that a state with a trapped or a widely spread carrier kept one, and takes that change from a state without it. DD-RSH-CAM wasn't run in that cell, and its energies at those charges are given the same changes. A still larger cell might move a level by up to as much again, either way. Any other charge takes the change of the nearest one that was repeated.", "As the Fermi level rises through the gap, the defect's charge goes from 0 to −2. (0/−2) lies 0.16 eV above the valence-band top and 0.45 eV below the conduction-band bottom. It takes more than one electron at once (negative U), and there the charge −1 lies 0.16 eV higher by a hydrogen-like estimate. No positive state was found to be stable in the gap (though the crossing (+1/0) lies only 0.05 eV inside the valence band).", "Counting from the valence-band top, the study from r²SCAN+rVV10's energies, in HSE06's gap of 0.8 eV, has (0/−2) at 0.21 eV. That puts (0/−2) 0.55 eV below HSE06's conduction-band bottom.", "The defect's own relaxation in DD-RSH-CAM gained 0.03 eV at +1, 0.03 eV at 0 and 0.03 eV at −2.", "At a charge of +1 and 0 at least one starting structure didn't settle, or moved atoms too far out for this cell, and is left out. The search stops at a charge of +1, though the defect may have more electrons to lose. So a level may be missing where the Fermi level is low. Runs beyond it were made, but some didn't settle or moved atoms too far out for this cell."]}, "run_times": ["HSE06 single point, with a search for lower states, in our DFT code (50 atoms): 402 s on 8 vCPUs (Intel Xeon).", "HSE06 relaxation, with a search for lower states, in our DFT code, 4 runs (50 atoms): 171 to 1,349 s each on 8 vCPUs (AMD EPYC).", "HSE06 band edges of the host in our DFT code (10 atoms): 23 s on 16 vCPUs (AMD EPYC).", "HSE06 relaxation of the host's own cell in our DFT code (10 atoms): 131 s on 8 vCPUs (Intel Xeon).", "HSE06 band edges of the host in our DFT code (10 atoms): 117 s on 8 vCPUs (Intel Xeon).", "DD-RSH-CAM single point, with a search for lower states, in our DFT code (50 atoms): 301 s on 8 vCPUs (AMD EPYC).", "DD-RSH-CAM relaxation, with a search for lower states, in our DFT code, 4 runs (50 atoms): 250 to 723 s each on 8 vCPUs (AMD EPYC, Intel Xeon).", "DD-RSH-CAM band edges of the host in our DFT code (10 atoms): 25 s on 16 vCPUs (AMD EPYC).", "DD-RSH-CAM relaxation of the host's own cell in our DFT code (10 atoms): 118 s on 8 vCPUs (Intel Xeon).", "DD-RSH-CAM band edges of the host in our DFT code (10 atoms): 53 s on 8 vCPUs (AMD EPYC).", "HSE06 single point of a reference in our DFT code, 2 runs (1 to 2 atoms): 14 to 28 s each on 8 vCPUs (AMD EPYC).", "r²SCAN+rVV10 single point, with a search for lower states, in our DFT code, 3 runs (50 atoms): 40 to 166 s each on 8 vCPUs (AMD EPYC, Intel Xeon).", "r²SCAN+rVV10 single point of a reference in our DFT code, 2 runs (1 to 2 atoms): 3 to 8 s each on 8 vCPUs (AMD EPYC, Intel Xeon)."]}